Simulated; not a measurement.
{"property": "binding of a point defect to a dislocation", "host": "GaAs", "host_structure": "zinc-blende", "dislocation": "perfect screw dislocation", "burgers_vector": "1/2⟨110⟩, 4.01 Å long", "line": "⟨110⟩", "form": "glide set, reconstructed with a double period, which in r²SCAN lies 0.04 eV/Å above the lowest form found", "defect": "P in place of Ga", "series": ["Substitutes for Ga, and its vacancy, at the perfect screw dislocation (glide set) in GaAs, by defect", "P in place of Ga at the dislocations of GaAs, by dislocation"], "definition": "The defect's energy in the perfect crystal less that at its best place found at the core, each over the same cell without it, so that a positive value means attraction. The defect is defined by the atoms added and removed, and may take any shape. The main value has the Fermi level at the middle of each method's own gap, and on each side the charge that HSE06 makes stable there, among those found. The cores' own bands keep their filling. The guest has left its site and is bonded to Ga, as when it changes places with a neighbour, both at the core and in the perfect crystal. No start had the guest and that neighbour far apart, which may be lower still.", "cell": "A periodic cell of 576 atoms, 16.0 Å long along the line, has two straight dislocations of opposite sign. Each lies 20 Å from the nearest other, and the cell was strained to cancel its mean stress, except along the line. They were begun undissociated, and the cell is too small for widely split partials. One dislocation takes the defect.", "method": "Plane-wave PAW DFT in our DFT code, at 0 K, with no vibrations or spin–orbit coupling. Every run has a cutoff of 330 eV (the middle of its fade, and below the program's default for many elements), with our DFT code's larger frozen core for As, and Gaussian smearing of 0.01 eV. r²SCAN relaxed the structures, at its own lattice. The values in HSE06 and a dielectric-dependent r²SCAN hybrid (8.6% exact exchange, which is 1/ε∞ in r²SCAN) are single points on those. Each supercell's energy follows our DFT code's search for lower electronic states, magnetic ones included. The reference is a perfect supercell of 576 atoms with the same length along the line. Forces are under 0.02 eV/Å, at the k-point (¼, ¼, ¼). Charged cells have Kumagai and Oba's correction, with r²SCAN's static permittivity (a mean of 13.7), and the two cells are aligned by the potential at the atoms farthest from the cores. A charge counts only where our own test finds its carriers bound to the defect, and not spread through the cell or along a core. A carrier that only a hybrid's own relaxation would trap is missed.", "search": "At the core the learned potential PET-MAD made 63 relaxations, from unlike sites and from random leaps. At each charge of the main search another learned potential relaxed 43 starts. DFT relaxed 46 structures: the lowest of those and some sites picked for their strain or bonding, and at other charges its own lowest and some with a bond opened, and some in which the guest had changed places with a neighbour, on selected bonds only. The perfect crystal was searched likewise, with 18 in DFT, some from such a change of places.", "known_errors": "This kind of calculation missed its small check against measurements. In Si, r²SCAN binds neutral O 44% and neutral B 90% more strongly than measured, and neutral Au 53% more weakly, though measurements average over sites. A weaker check of sites, mostly against images of nitride alloys, passed with 9 of 10: in eight cases in GaN, AlN and diamond (four from one experiment) r²SCAN puts the solute on the observed side of the core, as its size alone would, and in GaN it picks the dislocation that gathers more Al, but not the one that gathers more Mg. Binding energies in other hosts, and the charge levels, are unchecked. In 15 repeats, a cell with 1.8 times the atoms changed r²SCAN's binding by 0.025 eV (3%) on average, and by up to 0.08 eV (20%) for a charged dopant in GaAs. In 5, a longer line changed it by 0.016 eV (1%) on average. In 29 random cases, two searches from different seeds, one twice as wide and neither with exchanges of atoms, gave main values within 0.05 eV in 25. For a vacancy and an interstitial in SiC they differed by 0.6 and 0.7 eV (19 and 66%). In 6 cases the energy at some charge differed by over 0.1 eV, so the other charges and the levels are less sure. On 67 bindings in 14 semiconductors, r²SCAN in VASP differed by 0.024 eV (2%) on average, and at most by 0.18 eV (43%), for Cu in InP. That leaves out five in which VASP ended in another spin state, and those in which it gave no value. In 58 tests of r²SCAN, PBEsol and RPBE on small cells, these settings gave forces within 0.5% of those at 600 eV with the default cores.", "charge": {"at_the_core": 0, "in_the_perfect_crystal": 1}, "binding_energy_eV": {"r²SCAN": 1.31, "HSE06": 1.35, "dielectric-dependent r²SCAN hybrid": 1.35}, "agreement": "All find attraction. They span 0.04 eV, or 3% of their mean size.", "by_charge": {"+2": {"r²SCAN at the core": "1 As + 3 Ga at 2.35–2.49 Å, 0.0 μB", "r²SCAN in the perfect crystal": "1 As + 3 Ga at 2.40–2.45 Å, 0.0 μB", "binding_eV": {"r²SCAN": 1.29, "HSE06": 1.33}}, "+1": {"r²SCAN at the core": "1 As + 3 Ga at 2.35–2.51 Å, 1.0 μB", "r²SCAN in the perfect crystal": "3 Ga + 1 As at 2.40–2.50 Å, 1.0 μB", "binding_eV": {"r²SCAN": 1.2, "HSE06": 1.24}}, "0": {"r²SCAN at the core": "1 As + 3 Ga at 2.35–2.52 Å, 0.0 μB", "r²SCAN in the perfect crystal": "3 Ga + 1 As at 2.36–2.58 Å, 0.0 μB", "binding_eV": {"r²SCAN": 1.37, "HSE06": 1.45}}, "−1": {"r²SCAN at the core": "1 As + 3 Ga at 2.33–2.54 Å, 1.0 μB", "r²SCAN in the perfect crystal": "3 As at 2.41–2.43 Å, 1.0 μB, and metastable, as freeing carriers to a band gains 0.85 eV"}, "−2": {"r²SCAN at the core": "2 As + 1 Ga at 2.32–2.37 Å, 0.0 μB", "r²SCAN in the perfect crystal": "leaves electrons in a band"}}, "charge_levels": {"about": "Transitions between the charges that count, in eV above the perfect crystal's valence edge, so with no shallow, hydrogen-like ones. HSE06 has only the charges that r²SCAN makes stable, or nearly so, in or near its gap, at the core or in the crystal. The core's are given only within the window in which the clean core stays neutral, as judged by the clean array's bands and by opening a bond to trap two carriers. Here it's narrowed by a deeper trap, which separate runs found by relaxing a guest's charged form without the guest.", "r²SCAN": {"crystal's_gap": 0.96, "in_the_perfect_crystal": {"+2/+1": 0.16, "+1/0": 0.54}, "window": [0.14, 0.79], "at_the_core": {"+2/+1": 0.25, "+1/0": 0.37, "0/−2": 0.68}, "binding_eV_with_the_Fermi_level_at_the_window's_ends": [1.29, 1.6]}, "HSE06": {"crystal's_gap": 1.36, "in_the_perfect_crystal": {"+2/+1": 0.44, "+1/0": 0.78}, "window": [0.17, 1.1], "at_the_core": {"+2/+1": 0.53, "+1/0": 0.58, "0/−2": 0.91}, "binding_eV_with_the_Fermi_level_at_the_window's_ends": [1.33, 1.82]}}, "by_place": {"about": "r²SCAN's binding at each unlike place that it relaxed, with the charge 0 there and in the perfect crystal. In the crystal the guest has changed places with a neighbour, so a place where it has kept its site is omitted, unless that is the best. Where the guest has left its site, x and y are its own, and the volume is that site's.", "columns": ["x from the core's middle (Å)", "y", "the clean site's volume (% over the crystal's)", "nearest atoms", "binding (eV)"], "rows": [[-3.2, -0.2, 5.3, "1 As + 3 Ga at 2.35–2.52 Å", 1.37], [-0.9, 3.1, 5.5, "1 As + 3 Ga at 2.35–2.51 Å", 1.37], [-3.1, -0.1, 5.5, "3 Ga + 1 As at 2.41–2.51 Å", 1.27], [-1.0, 3.0, 5.3, "3 Ga + 1 As at 2.41–2.51 Å", 1.27], [0.6, -0.2, 5.3, "1 As + 2 Ga at 2.30–2.40 Å", 1.27], [0.4, -0.5, 5.5, "1 As + 2 Ga at 2.30–2.39 Å", 1.26]]}, "structures_in_r²SCAN": {"about": "Of the main states. Atoms are given in Å from the guest, with z along the line, and at the core y normal to {111}. The crystal's nearest neighbours are 2.45 Å apart. A Löwdin charge depends on its basis, and suits only a comparison of the two places.", "clean_core": {"period_ang": 8.02, "in_8.02_ang_of_line": {"rings_of_3_4_5_or_7_atoms": {"5": 4, "7": 8}, "atoms_without_their_four_usual_neighbours": {"As bonded to 1 As and 3 Ga": 2, "Ga bonded to 3 As and 1 Ga": 2}}, "shortest_and_longest_bonds_ang": {"Ga–As": [2.39, 2.62], "As–As": [2.59, 2.59], "Ga–Ga": [2.61, 2.61]}, "least_and_greatest_bond_angle_deg": [91, 127]}, "at_the_core": {"ang_from_the_core's_middle": 3.2, "clean_site's_Voronoi_volume_percent_over_the_crystal's": 5.3, "clean_site's_neighbours": {"As": 3, "Ga": 1}, "electron's_potential_energy_at_the_clean_site_over_the_far_atoms'_eV": 0.24, "nearest_atoms": "1 As + 3 Ga at 2.35–2.52 Å", "ang_off_its_site": 2.31, "host_atoms_that_moved_over_0.3_bonds": 1, "Lowdin_charge_e": 0.0, "moment_added_to_the_cell_muB": 0.0, "shape": "The guest has left its site and is bonded to Ga, as when it changes places with a neighbour. The clean site is the one that it has left.", "atoms": ["P 0.00 0.00 0.00", "As 2.12 0.88 0.51", "Ga -1.26 0.78 1.85", "Ga 0.19 -2.41 0.41", "Ga -1.01 0.81 -2.16", "As -1.24 3.24 1.56", "As 3.60 -0.02 -1.34", "As 1.36 -3.26 -1.51", "Ga 1.99 1.05 3.16", "As -0.07 -0.02 3.90", "As -3.35 -0.04 -2.04", "As -2.14 -3.28 0.33", "As 2.21 3.19 -0.59", "As -3.52 -0.06 1.93", "As 0.11 0.01 -4.18", "As -1.23 3.24 -2.46", "As 1.39 -3.27 2.55", "Ga 0.15 -2.42 -3.65"]}, "in_the_perfect_crystal": {"nearest_atoms": "3 Ga + 1 As at 2.40–2.50 Å", "ang_off_its_site": 2.56, "host_atoms_that_moved_over_0.3_bonds": 1, "Lowdin_charge_e": -0.03, "moment_added_to_the_cell_muB": 1.0, "guest's_Hirshfeld_moment_muB": 0.17, "charge_correction_eV": 0.05, "shape": "The guest has left its site and is bonded to Ga, as when it changes places with a neighbour.", "atoms": ["P 0.00 0.00 0.00", "Ga -1.14 0.71 -1.98", "Ga 2.29 0.71 0.00", "Ga -1.14 0.71 1.98", "As 0.00 -2.50 0.00", "As -1.15 3.17 -2.00", "As -1.15 3.17 2.00", "As 2.31 3.17 0.00", "As -3.46 -0.10 -2.00", "As -3.46 -0.10 2.00", "As 3.46 -0.10 -2.00", "As 0.00 -0.10 -4.00", "As 3.46 -0.10 2.00", "As 0.00 -0.10 4.00", "As -2.38 -3.41 0.00", "As 1.19 -3.41 -2.07", "As 1.20 -3.41 2.07"]}}, "run_times": ["r²SCAN relaxation of the host alone in the dipole's cell, with a search for lower electronic states, in our DFT code (576 atoms): 50 s on one H100.", "a search of a defect's sites and shapes, with the learned potential PET-MAD, 2 runs (576 atoms): 160 to 173 s each on 16 vCPUs (AMD EPYC, Intel Xeon).", "r²SCAN relaxation of the defect in the dipole's cell, with a search for lower electronic states, in our DFT code, 46 runs (576 atoms): 52 to 268 s each on one H100.", "relaxations with a learned potential, and not DFT, 10 runs (576 atoms): 2 to 12 s each on one shared H100.", "r²SCAN relaxation of the host after the guest has left, in the dipole's cell, with a search for lower electronic states, in our DFT code, 6 runs (576 atoms): 50 to 66 s each on one H100.", "HSE06 single point of the defect in the dipole's cell, with a search for lower electronic states, in our DFT code, 5 runs (576 atoms): 97 to 112 s each on one H100.", "HSE06 single point of the host alone in the dipole's cell, with a search for lower electronic states, in our DFT code (576 atoms): 85 s on one H200.", "r²SCAN relaxation of carriers that the clean core traps, in the dipole's cell, with a search for lower electronic states, in our DFT code, 3 runs (576 atoms): 52 to 392 s each on one H200.", "HSE06 single point of carriers that the clean core traps, in the dipole's cell, with a search for lower electronic states, in our DFT code, 2 runs (576 atoms): 87 to 94 s each on one H200.", "r²SCAN relaxation of carriers that the clean core traps, in the dipole's cell, with a search for lower electronic states, in our DFT code (576 atoms): 57 s on one H100.", "dielectric-dependent r²SCAN hybrid single point of the defect in the dipole's cell, with a search for lower electronic states, in our DFT code (576 atoms): 130 s on one H100.", "dielectric-dependent r²SCAN hybrid single point of the host alone in the dipole's cell, with a search for lower electronic states, in our DFT code (576 atoms): 117 s on one H200.", "r²SCAN relaxation of the host alone in the perfect supercell, with a search for lower electronic states, in our DFT code (576 atoms): 41 s on one H100.", "r²SCAN relaxation of the defect in the perfect supercell, with a search for lower electronic states, in our DFT code, 18 runs (576 atoms): 46 to 202 s each on one H100.", "HSE06 single point of the defect in the perfect supercell, with a search for lower electronic states, in our DFT code, 3 runs (576 atoms): 94 to 111 s each on one H100.", "HSE06 single point of the host alone in the perfect supercell, with a search for lower electronic states, in our DFT code (576 atoms): 87 s on one H200.", "dielectric-dependent r²SCAN hybrid single point of the defect in the perfect supercell, with a search for lower electronic states, in our DFT code (576 atoms): 132 s on one H100.", "dielectric-dependent r²SCAN hybrid single point of the host alone in the perfect supercell, with a search for lower electronic states, in our DFT code (576 atoms): 114 s on one H200."]}